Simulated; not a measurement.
{"formula": "Ca3Co4Ga2", "space_group": "C2/m", "property": "orbital make-up of the electronic states", "method": {"name": "r²SCAN, with Löwdin's projections of the states", "program": "our DFT code", "known_error": "In our tests on 61 crystals, our DFT code and VASP agreed within 0.05 eV on a centre and 1 point on a share nine times in ten, but another choice of orbitals often changes a share by 10 to 60% of itself, and typically moves a centre by 0.1 eV, or by 0.3 for an early metal's d and 0.7 for a metal's p."}, "notes": ["Our DFT code projects the states on free atoms' orbitals, made orthogonal by Löwdin's method, and our own script averages over energy, so counts and shares are approximate.", "A shell's centre is the mean energy of the middle 80% of its filled states, over all its element's atoms, and its marks are the means around their 10% and 90% points. Its count includes its share of the bonds, so a formally empty shell has one too.", "Energies are from the Fermi level, and states are counted down to −12 eV, or −17 for Ga 4s and Ga 4p. A shell may have gaps between its marks, so its centre is a mean and needn't be a level. Weight in a distant band can pull a mark far out, and the centre too.", "Densities of states are of both spins, and are converged to about 5%, except beside narrow peaks and in dips. Those at the Fermi level are averaged over about 0.1 eV, so beside a steep edge they take in its tail.", "The rest of the states lies in shells that aren't named, such as most elements' outer s, or in no orbital, as between the atoms. Most metals' empty p shells aren't projected on, so their neighbours' counts and shares take in part of that weight.", "The empty d shell of Ca is projected on for the shares, and not for the counts.", "The d shell of Ca is wide enough to take in part of the neighbours' states, so its weight at the Fermi level can be too high.", "The remaining notes are on the crystal's structure and ground state.", "r²SCAN puts the magnetic metals Cr, Fe and Co too low in energy beside many of their compounds, so one that has been made can seem unstable, most of all where that element is among its competing phases.", "r²SCAN can give a metal moments that are too large, or that the real one lacks, and can choose the wrong order."], "caution": "The crystal's structure or ground state is in some doubt; see the notes after the results.", "values": {"filled_shells": {"Co 3d": {"electrons_per_atom": 7.9, "centre_eV": -1.86, "lower_mark_eV": -3.4, "upper_mark_eV": -0.6}, "Ga 4s": {"electrons_per_atom": 1.5, "centre_eV": -6.73, "lower_mark_eV": -8.2, "upper_mark_eV": -2.5}, "Ga 4p": {"electrons_per_atom": 3.0, "centre_eV": -2.55, "lower_mark_eV": -4.4, "upper_mark_eV": -0.5}}, "states_at_the_fermi_level_per_eV_per_atom": 0.36, "mean_states_per_eV_per_atom_in_ranges_from_the_fermi_level": {"−1.5 to 0 eV": 1.19, "−0.3 to 0 eV": 0.66, "0 to 0.3 eV": 0.29, "0 to 1.5 eV": 0.66}, "shares_at_the_fermi_level_percent": {"Co 3d": 45, "Ga 4p": 26, "Ca 3d": 14, "Ga 4s": 1, "the rest": 14}, "states_at_the_fermi_level_per_eV_per_atom_of_its_element": {"Ca 3d": 0.15, "Co 3d": 0.36, "Ga 4s": 0.023, "Ga 4p": 0.42}}, "structure": {"cell": {"a": 10.455, "b": 4.179, "c": 8.151, "beta": 107.28}, "sites": [["Ca", "2a", 0, 0, 0], ["Ca", "4i", 0.3752, 0, 0.6227], ["Co", "4i", 0.0851, 0, 0.6332], ["Co", "4i", 0.2399, 0, 0.9214], ["Ga", "4i", 0.3211, 0, 0.2329]], "relaxed_in": "r²SCAN", "starting_structure": "a calculated one from the Open Quantum Materials Database"}, "ground_state": {"method": "r²SCAN", "program": "our DFT code", "energy_above_hull_meV_per_atom": 128, "magnetic_order": "ferromagnetic", "kind_of_order_is_decided_in_this_method": false}, "notes_on_the_results": {"notes": ["Within 1.5 eV of the Fermi level the density of states, per eV and atom and averaged over about 0.1 eV, is highest (2.10) at the lower end of that range. Within 1.5 eV of the Fermi level it is lowest (0.28) at +0.10 eV.", "The remaining notes are on the crystal's structure and ground state.", "The magnetic order is undecided, since the lowest states are too close to rank with confidence."]}, "run_times": {"this_property": ["Our DFT code, r²SCAN single point with density of states, 2 runs (9 atoms, 405 k-points, 2,601-point k-mesh for the density of states, spin-polarised): 90 s to 1.9 min each on 16 vCPUs (AMD EPYC).", "Of these, the runs added for the analysis of the shells (methods run: r²SCAN) used 24 vCPU-minutes.", "Of these, the runs added for the analysis of the Fermi level (methods run: r²SCAN) used 30 vCPU-minutes.", "A calculation may also rest on runs that weren't added for it."]}}